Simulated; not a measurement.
{"formula": "RbYCl4", "space_group": "C2/c", "property": "spin–orbit splittings at the band edges", "method": {"name": "r²SCAN with spin–orbit coupling", "program": "dft", "known_error": "In our tests on 11 semiconductors with no atom heavier than tellurium, r²SCAN's split-off energies were typically 5% under the measured ones (in Carrier and Wei, arXiv:cond-mat/0403409), while its gaps are usually too narrow, and its spin splittings have had only one test against measurement (Sakano et al., arXiv:1205.3005)."}, "notes": ["The bands, and so the gap, were made self-consistent with spin–orbit coupling, with no atom moved.", "The crystal has an inversion, which with time reversal keeps every level twofold, so no band's spins are split.", "Coordinates of k are in the reciprocal axes of the conventional cell.", "The remaining notes are on the crystal's structure and ground state.", "The gap of a halide in r²SCAN+rVV10 is typically 25 to 35% too narrow, by our tests."], "structure": {"cell": {"a": 9.487, "b": 14.376, "c": 6.738, "beta": 124.96}, "sites": [["Rb", "4e", 0, 0.1343, 0.25], ["Y", "4e", 0, 0.588, 0.25], ["Cl", "8f", 0.1593, 0.2891, 0.6818], ["Cl", "8f", 0.2068, 0.461, 0.2162]], "relaxed_in": "r²SCAN+rVV10", "starting_structure": "a calculated one from the Alexandria database"}, "values": {"r²SCAN_gap_without_the_coupling_eV": 5.04, "r²SCAN_gap_with_the_coupling_eV": 5.03, "valence_top_at": "zone-boundary point k = (0, 1, 0)", "conduction_bottom_at": "zone-boundary point k = (0, 1, 0)", "valence_spin_splitting_meV": 0, "valence_spin_splitting_coefficient_α_eV_Å": 0, "conduction_spin_splitting_meV": 0, "conduction_spin_splitting_coefficient_α_eV_Å": 0}, "ground_state": {"method": "r²SCAN+rVV10", "program": "dft", "energy_above_hull_meV_per_atom": 52, "magnetic_order": "none"}, "notes_on_the_results": {"notes": ["Without the coupling, neither edge is a threefold level that lies clear of the other bands, so no split-off energy is given.", "The remaining notes are on the crystal's structure and ground state.", "Another structure of this formula, one built by analogy with a form of NaYCl₄, in space group P-1, lies 33 meV per atom below the crystal."]}, "run_times": {"this_property": ["r²SCAN single point, 2 runs (12 atoms): 5 s (36 k-points) and 9 s (120 k-points) on 4 vCPUs (AMD EPYC).", "r²SCAN single point with band energies (12 atoms, 36 k-points, bands at 78 k-points): 15 s on 16 vCPUs (Intel Xeon).", "r²SCAN single point with band energies, 2 runs (12 atoms, 36 k-points): 8 s (bands at 28 k-points) and 14 s (bands at 17 k-points) on 4 vCPUs (AMD EPYC).", "r²SCAN+SOC single point with band energies (12 atoms, 36 k-points, with a search for the band edges over many further k-points): 12 s on 16 vCPUs (Intel Xeon).", "Together these used 9.6 vCPU-minutes."]}}